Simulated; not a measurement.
{"formula": "Cs2La2CeO6", "space_group": "C2/m", "property": "electric field gradients and quadrupole couplings", "method": {"name": "r²SCAN", "program": "dft", "known_error": "In our tests on 74 crystals, 83 quadrupole couplings of various elements lay typically 10% from the measured ones, and within 25% four times in five, though small ones can be far off."}, "notes": ["The gradients are for atoms at rest. Vzz is the tensor's principal value of largest size. A coupling is the size of eQVzz/h, for the isotope's tabulated quadrupole moment Q (Stone, IAEA, INDC(NDS)-0833, 2021). A site's number counts its element's sites in the structure's order.", "Spin–orbit coupling is left out, which can move the gradients at and beside Ce. In our tests it moved some heavy elements' by next to nothing, and Bi's in Bi₂Se₃ by over half.", "The remaining notes are on the crystal's structure and ground state.", "The gap in r²SCAN is typically 20 to 30% too narrow, by our tests."], "values": {"sites": {"Cs": {"Vzz_1e21_V_per_m2": -15.9, "asymmetry": 0.0, "isotope": "133Cs", "quadrupole_coupling_size_MHz": 1.32, "highest_NQR_line_MHz": 0.283}, "La": {"Vzz_1e21_V_per_m2": 24.6, "asymmetry": 0.06, "Vzz_axis": "at 64° to its shortest bond (to O)", "isotope": "139La", "quadrupole_coupling_size_MHz": 123, "highest_NQR_line_MHz": 26.3}, "Ce": {"Vzz_1e21_V_per_m2": 25.4, "asymmetry": 0.06}, "O1": {"Vzz_1e21_V_per_m2": 1.07, "asymmetry": 0.3, "isotope": "17O", "quadrupole_coupling_size_MHz": 0.664, "highest_NQR_line_MHz": 0.196}, "O2": {"Vzz_1e21_V_per_m2": 1.13, "asymmetry": 0.53, "isotope": "17O", "quadrupole_coupling_size_MHz": 0.698, "highest_NQR_line_MHz": 0.199}}}, "structure": {"cell": {"a": 6.405, "b": 11.031, "c": 7.265, "beta": 106.5}, "sites": [["Cs", "4g", 0, 0.167, 0], ["La", "4h", 0, 0.3344, 0.5], ["Ce", "2c", 0, 0, 0.5], ["O", "4i", 0.2545, 0, 0.3415], ["O", "8j", 0.2052, 0.1613, 0.6563]], "relaxed_in": "r²SCAN", "starting_structure": "a calculated one from the Alexandria database"}, "ground_state": {"method": "r²SCAN", "program": "dft", "energy_above_hull_meV_per_atom": 23, "magnetic_order": "none"}, "run_times": {"this_property": ["r²SCAN single point with electric field gradients (11 atoms, 180 k-points): 42 s on 4 vCPUs (Intel Xeon)."]}}